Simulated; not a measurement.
{"what": "The least recoil energy that knocks SiH₂ off a surface, as in sputtering and in the ion step of plasma atomic layer etching", "surface": "bare Si(100), with buckled dimers (p(2×2)), then modified (added H: 10 in the cell, or 8.5 per nm²)", "kick": "It's given to the group SiH₂, led by its Si, along the outward normal. All its atoms get the same velocity, whereas a real collision usually hits one. Of a recoil of the Si alone, only 93% would be the motion of the group as a whole, so its threshold could be quite different.", "series": "Other records change the material, its ending, the modifier, its coverage, the kicked atoms or the angle.", "method": "Born–Oppenheimer molecular dynamics in plane-wave PAW DFT, with r²SCAN in VASP, a cutoff of 400 eV and no dipole correction. It has a shifted 2×2 mesh, Gaussian smearing of 0.08 eV, whose free energy it follows, and the PAW files H and Si.", "search": "The kicked atoms are given one common velocity, and the rest start still, at 0 K. Velocity Verlet moves them on VASP's forces, with no thermostat and a time step that keeps each move under about 0.1 Å. As bonds stretch, the electrons are solved again from spin-polarised starts, and a lower state is taken. A trial near the threshold then goes back to about where that state became the lower. The energy that it still gains is added to the outward motion of the kicked atoms and their ligands. A trial ends once the leading atom has turned back, or has come clear, with whatever it carries, by 2.5 Å more than the covalent radii's sum and at least 4 Å, or by 0.8 Å less once it's over the whole slab and pulled by under 0.2 eV/Å. One that does neither in 1.6 ps or 700 steps, or that nears the slab's next image, counts as not leaving. One that is clear counts as leaving if it has energy to spare. That is its kinetic energy along the normal, less the binding that remains and the numerical drift of the total energy, of which a hot molecule, or one with atoms that weren't kicked, is charged only its rise's share. The binding comes from the slab and the fragment calculated apart, each neutral and as it stands. Kicks are tried until one that takes it off and one that doesn't lie within 6%. That assumes that a stronger kick never does less, which can fail where the atom runs into others or can take them with it. Where that seemed likely, a weaker kick was tried too.", "limits": "This is one site and one direction, and counts only the first flight. What leaves is taken to be neutral, and the electrons stay in their lowest state that was found. Their total spin is free to change, which a real flight may be too quick for, and would then cost more. There are no vibrations, which would spread the threshold, and no spin–orbit coupling, which would lower it for a heavy open-shell atom. It isn't the ion energy at which sputtering begins, since an ion passes on only part of its energy, and that has to be turned outwards.", "check_against_measurements": "Three thresholds in r²SCAN were checked against electron-beam damage. A threshold's largest part is the energy to free an atom, which was checked by 24 elements' cohesive energies, without zero-point or spin–orbit terms. In r²SCAN those are a mean of 0.36 eV (6%) off, and the differences between elements 0.51 eV (25%), of which 94% have the right sign. The three thresholds meet the marks that were set beforehand, but those differences miss theirs, of 20%, so a comparison between elemental solids is rough. Si's own cohesive energy is 4.67 eV, 0.2% over its sublimation enthalpy at 298 K (CODATA, 1989). Its bonds to other elements weren't checked.", "slab": "H₂₆Si₅₆, over 118 Å². The slab was cut from the bulk crystal, with 7 atomic layers and an H-capped back. The lowest 2 layers and their H are held. Of the surface before its modification: The p(2×2) buckling stands in for the real face's closely related c(4×2). The modified layer is the lowest, in r²SCAN+rVV10 in our DFT code, of those that learned potentials proposed after 7,966 trial structures. A plasma leaves a layer that is less ordered, and often thicker. Its lattice is r²SCAN+rVV10's, from our DFT code. Its free atoms were relaxed in r²SCAN in VASP, to a largest force of 0.02 eV/Å.", "threshold_in_r²SCAN": {"eV": 6.14, "between_eV": [5.973, 6.302], "found": "as the middle of those two kicks, to within 2.7%", "the_Si_leaves_just_above_it_as": "SiH₂", "ratio_to_the_frozen_removal_energy": 1.21}, "the_kicked_atoms": {"about": "In r²SCAN, before the kick. Bonds are judged by distance, up to 1.25 times the covalent radii's sum, but none is counted between a compound's cations, and only one for an H on a non-metal. Bader's charges scatter by about 0.1 e between like atoms, and divide a bond between the host's own atoms unreliably.", "kicked_mass_Da": 30.1, "depth_of_the_Si_under_the_highest_atom_Å": 1.28, "bonds_to_the_rest_Å": {"Si–Si": [2.35, 2.35]}, "bonds_within_the_group_Å": {"Si–H": [1.49, 1.49]}, "Bader_charges_e": {"the_kicked_Si": 1.22, "the_whole_group": 0.0, "mean_of_the_atoms_that_hold_it": {"Si": 0.03}}, "the_slab's_gap_on_these_k_points_eV": 1.77}, "frozen_removal_energy": {"about": "The energy to take the kicked atoms far away with every atom frozen, theirs and the slab's, as single points on the r²SCAN structure. The slab and the free atoms are each neutral, and each the lowest that a few starting spins led to. The other methods start from r²SCAN's electronic states, and only rVV10 has long-range dispersion. Nothing relaxes, so it's more than a desorption energy.", "eV": {"r²SCAN": 5.08, "r²SCAN+rVV10": 5.27, "PBEsol": 5.06, "RPBE": 4.37, "HSE06": 5.05}, "the_methods": "agree that it costs energy", "spread_eV": 0.9, "spread_%_of_r²SCAN's": 17.7, "moments_in_r²SCAN_μB": {"free SiH₂": 0, "the slab that is left": 0.0}}, "trials_in_r²SCAN": [{"kick_eV": 5.662, "outcome": "the Si turned back", "after_fs": 82, "steps_calculated": 41, "highest_rise_of_the_group's_centre_Å": 1.97, "gained_by_changes_of_spin_state_eV": 0.05, "drift_of_the_total_energy_%_of_the_kick": 0.1}, {"kick_eV": 5.973, "outcome": "the Si turned back", "after_fs": 180, "steps_calculated": 104, "highest_rise_of_the_group's_centre_Å": 2.37, "gained_by_changes_of_spin_state_eV": 0.09, "drift_of_the_total_energy_%_of_the_kick": 0.0}, {"kick_eV": 6.302, "outcome": "SiH₂ leaves", "after_fs": 163, "steps_calculated": 130, "highest_rise_of_the_group's_centre_Å": 3.56, "kinetic_energy_along_the_normal_eV": 0.24, "binding_that_remains_eV": 0.09, "spare_eV": 0.14, "gained_by_changes_of_spin_state_eV": 0.2, "drift_of_the_total_energy_%_of_the_kick": 0.1}, {"kick_eV": 6.649, "outcome": "SiH₂ leaves", "after_fs": 163, "steps_calculated": 80, "highest_rise_of_the_group's_centre_Å": 4.36, "kinetic_energy_along_the_normal_eV": 0.57, "binding_that_remains_eV": 0.04, "spare_eV": 0.61, "gained_by_changes_of_spin_state_eV": 0.27, "drift_of_the_total_energy_%_of_the_kick": -1.2}, {"kick_eV": 6.836, "outcome": "SiH₂ leaves", "after_fs": 138, "steps_calculated": 76, "highest_rise_of_the_group's_centre_Å": 3.73, "kinetic_energy_along_the_normal_eV": 0.38, "binding_that_remains_eV": -0.06, "spare_eV": 0.55, "drift_of_the_total_energy_%_of_the_kick": -1.6}, {"kick_eV": 7.415, "outcome": "SiH₂ leaves", "after_fs": 78, "steps_calculated": 46, "highest_rise_of_the_group's_centre_Å": 3.2, "drift_of_the_total_energy_%_of_the_kick": -4.7}], "tests_of_the_method": {"The frozen removal energy in r²SCAN on a Γ-centred 3×3 mesh": {"eV": 5.08, "difference_eV": 0.0, "difference_%": -0.1}}, "structure": {"about": "In Å, with atoms counted from 0.", "cell": [[10.872, 0.0, 0.0], [0.0, 10.872, 0.0], [0.0, 0.0, 24.3]], "symbols": ["Si", "Si", "Si", "Si", "Si", "Si", "Si", "Si", "Si", "Si", "Si", "Si", "Si", "Si", "Si", "Si", "H", "H", "H", "H", "H", "H", "H", "H", "H", "H", "H", "H", "H", "H", "H", "H", "Si", "Si", "Si", "Si", "Si", "Si", "Si", "Si", "Si", "Si", "Si", "Si", "Si", "Si", "Si", "Si", "Si", "Si", "Si", "Si", "Si", "Si", "Si", "Si", "Si", "Si", "Si", "Si", "Si", "Si", "Si", "Si", "Si", "Si", "Si", "Si", "Si", "Si", "Si", "Si", "H", "H", "H", "H", "H", "H", "H", "H", "H", "H"], "positions": [[5.436, 5.436, 2.928], [8.154, 8.154, 2.928], [5.436, 0.0, 2.928], [8.154, 2.718, 2.928], [0.0, 5.436, 2.928], [2.718, 8.154, 2.928], [0.0, 0.0, 2.928], [2.718, 2.718, 2.928], [9.513, 6.795, 4.287], [1.359, 9.513, 4.287], [9.513, 1.359, 4.287], [1.359, 4.077, 4.287], [4.077, 6.795, 4.287], [6.795, 9.513, 4.287], [4.077, 1.359, 4.287], [6.795, 4.077, 4.287], [4.622, 4.638, 2.007], [6.25, 6.233, 2.007], [7.356, 7.339, 2.007], [8.951, 8.968, 2.007], [4.644, 10.056, 2.0], [6.227, 0.815, 2.0], [7.338, 1.927, 2.0], [8.969, 3.509, 2.0], [0.791, 6.251, 2.0], [10.08, 4.62, 2.0], [3.533, 8.945, 2.0], [1.903, 7.362, 2.0], [0.814, 0.798, 2.007], [10.057, 10.074, 2.007], [1.92, 1.904, 2.007], [3.515, 3.532, 2.007], [8.156, 5.422, 5.644], [0.025, 8.129, 5.642], [8.133, 0.021, 5.642], [10.865, 2.736, 5.644], [2.695, 5.459, 5.645], [5.417, 8.161, 5.644], [2.732, 10.869, 5.644], [5.463, 2.691, 5.645], [1.358, 6.796, 7.084], [4.075, 9.514, 7.041], [1.383, 1.387, 6.962], [4.078, 4.075, 6.916], [6.766, 6.77, 6.963], [9.514, 9.511, 6.914], [6.799, 1.355, 7.084], [9.511, 4.079, 7.041], [-0.03, 5.428, 8.451], [2.726, 8.183, 8.451], [0.003, 0.004, 8.23], [2.76, 2.76, 8.299], [5.394, 5.394, 8.299], [8.15, 8.15, 8.23], [5.427, 10.842, 8.451], [8.183, 2.726, 8.451], [4.122, 6.759, 9.731], [6.869, 9.433, 9.716], [4.031, 1.395, 9.731], [6.759, 4.122, 9.731], [9.433, 6.869, 9.717], [1.284, 9.592, 9.717], [9.592, 1.284, 9.717], [1.395, 4.031, 9.731], [2.621, 5.532, 11.059], [5.942, 7.649, 10.945], [2.212, 0.503, 10.946], [5.527, 2.626, 11.059], [7.65, 5.941, 10.946], [10.363, 8.662, 10.93], [8.661, 10.363, 10.929], [0.504, 2.211, 10.945], [6.499, 1.655, 11.64], [4.853, 3.301, 12.197], [3.286, 4.866, 12.207], [1.646, 6.507, 11.626], [2.575, 0.121, 12.342], [0.122, 2.573, 12.341], [8.297, 10.727, 12.329], [10.727, 8.298, 12.329], [5.58, 8.03, 12.341], [8.032, 5.578, 12.342]], "held_atoms": [0, 1, 2, 3, 4, 5, 6, 7, 8, 9, 10, 11, 12, 13, 14, 15, 16, 17, 18, 19, 20, 21, 22, 23, 24, 25, 26, 27, 28, 29, 30, 31], "kicked_atoms": [64, 74, 75], "direction_of_the_kick": [0, 0, 1], "moves_of_over_0.2_Å_by_the_end_of_the_trial_at_6.302_eV": {"Si 56": [-0.14, -0.22, -0.05], "Si 63": [0.22, 0.14, -0.05], "Si 64": [0.15, -0.15, 3.56], "Si 65": [-0.14, -0.22, 0.08], "Si 67": [-0.18, 0.18, 0.15], "Si 71": [0.22, 0.14, 0.08], "H 72": [-0.36, 0.36, 0.55], "H 73": [-0.41, 0.41, -0.21], "H 74": [0.56, -0.45, 2.85], "H 75": [0.74, -0.58, 4.35], "H 77": [0.17, 0.12, 0.07], "H 80": [-0.12, -0.18, 0.07]}}, "run_times": ["r²SCAN relaxation in VASP (82 atoms): 300 s on 32 vCPUs (AMD EPYC).", "single point in VASP (r²SCAN), 8 runs (79 to 82 atoms): 85 to 694 s each on 32 vCPUs (AMD EPYC, Intel Xeon).", "single points of a free atom or molecule in VASP, in several spin states (r²SCAN), 5 runs (3 atoms): 30 to 49 s each on 16 vCPUs (AMD EPYC, Intel Xeon).", "a leg of a r²SCAN trajectory in VASP, 13 runs (82 atoms): 2,007 to 5,387 s each on 32 vCPUs (AMD EPYC, Intel Xeon).", "single points in VASP (r²SCAN, r²SCAN+rVV10, PBEsol, RPBE), 2 runs (79 to 82 atoms): 109 to 314 s each on 32 vCPUs (AMD EPYC).", "single points of a free atom or molecule in VASP, in several spin states (r²SCAN, r²SCAN+rVV10, PBEsol, RPBE) (3 atoms): 85 s on 16 vCPUs (AMD EPYC).", "r²SCAN single point in VASP, with Bader's charges by critic2 (82 atoms): 80 s on 32 vCPUs (AMD EPYC).", "single points in VASP (r²SCAN, HSE06), 2 runs (79 to 82 atoms): 587 to 996 s each on 32 vCPUs (AMD EPYC, Intel Xeon).", "single points of a free atom or molecule in VASP, in several spin states (r²SCAN, HSE06) (3 atoms): 73 s on 16 vCPUs (AMD EPYC)."]}